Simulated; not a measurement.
{"formula": "ScTi2Al4", "space_group": "I4/mmm", "property": "magnetic moments under pressure", "method": {"name": "r²SCAN, from cells of slightly less and more volume with the shape and atoms relaxed, at 0 K", "program": "dft", "known_error": "In our tests of r²SCAN on three strongly magnetic metals, the net moment's fall with pressure was within 12% of the measured one in two of them, but three times too small in YFe₂, and in 29 crystals whose d ln m/d ln V was 1 or more, another meta-GGA found no magnetic order in half, and typically differed by a factor of two in the rest."}, "notes": ["The remaining notes are on the crystal's structure and ground state.", "r²SCAN can give a metal moments that are too large, or that the real one lacks, and can choose the wrong order."], "structure": {"cell": {"a": 6.727, "c": 5.416}, "sites": [["Sc", "2a", 0, 0, 0], ["Ti", "4d", 0, 0.5, 0.25], ["Al", "8h", 0.3025, 0.3025, 0]], "relaxed_in": "r²SCAN", "starting_structure": "a calculated one from the Alexandria database"}, "values": {"log_moment_slope_with_log_volume": 1.26, "hydrostatic_bulk_modulus_GPa": 104}, "ground_state": {"method": "r²SCAN", "program": "dft", "energy_above_hull_meV_per_atom": 30, "magnetic_order": "antiferromagnetic"}, "notes_on_the_results": {"notes": ["With 2% less and more volume (steps of 0.02 in ln V), and the shape and atoms relaxed, in the same magnetic order, the pressure changes by +2.17 and −2.00 GPa, which is a bulk modulus of 104 GPa. Each 1% of volume changes a by 0.32% and c by 0.36%.", "The integral of the spin density's size, which is 0.28 μB per atom, changes by −2.45% when squeezed and by +2.60% when stretched, so d ln m/d ln V is 1.26."]}, "run_times": {"this_property": ["r²SCAN relaxation in a fixed cell, 5 runs (14 atoms, 360 k-points, spin-polarised): from 14 s (1 step) to 41 s (3 steps) on 16 vCPUs, summing to 2.1 min."]}}